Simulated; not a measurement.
{"compound": "Zr(C5Me5)(BH4)2Cl", "formula": "C10H23B2ClZr", "g_per_mol": 291.6, "ligands_with_charges_guessed_from_their_bond_lengths": {"C5Me5": "Cc1c(C)c(C)[c-](C)c1C, bound by 5 C", "BH4": "[BH4-], bound by 1 B and 3 H", "Cl": "[Cl-], bound by 1 Cl"}, "crystal": "The start is a measured structure (at 150 K, Liu et al., 2010, doi:10.1021/om1001843; COD 4065894). As it's used here, it's in P2_1/c and is made of molecules, with 4 C10H23B2ClZr in a primitive cell.", "method": "Plane-wave PAW DFT in VASP 6.6.1, at 520 eV, without spin–orbit coupling. rev-vdW-DF2 relaxed the crystal, with its cell and in its starting symmetry unless a mode at Γ proved clearly unstable, and the free molecule. r²SCAN-D4, r²SCAN+rVV10 and, in all but the dearest crystals, PBE0-D4 are single points on those structures. The compound is taken to stay this crystal and to evaporate whole: melting, other crystal forms, the loss of a ligand and decomposition weren't calculated, so a value doesn't show that it can be sublimed. Each molecule is in a cube that keeps it over 9 Å from its images, with a dipole correction. The crystal's k-mesh is 2×2×1 for its energies, in a primitive cell of 7.2×13.3×14.4 Å, and repeats over at least 10.5 Å for its relaxation. PBE0's exact exchange is cut off at 7 Å in both phases. No larger or smaller molecule was tried in the vapour. Its vibrations weren't calculated, so it has no vapour pressure, and the crystal's stability is untested.", "known_errors": ["In a check against measurements, rev-vdW-DF2 met our marks for enthalpies and temperatures, but missed our mark for changes between like compounds. They're mostly halides, carbonyls, cyclopentadienyls and β-diketonates, with no amide or alkoxide. Some vibrations, single points and gases' shapes were redone after its first scores.", "On 69 measured crystals the enthalpy's mean error was 13% in rev-vdW-DF2, 13% in r²SCAN-D4, 19% in r²SCAN+rVV10 and 11% in PBE0-D4, with biases of +8%, +3%, +17% and +3%. Part of that is the measurements', as two of one compound differ by 13% on average, in the 39 that have several. In rev-vdW-DF2 the change between 92 like pairs was off by 14 kJ/mol (81% of its mean size), with the right sign in 40 of the 53 changes of 10 kJ/mol or more.", "On 29, the kelvins at which a measured pressure is reached were off by 8%, 12%, 8% and 12%, in that order of methods, and the pressures by a mean 1.0, 1.6, 1.0 and 1.7 powers of ten. For the 16 metal-organics, hypothetical packings included, log10 of the calculated pressure over the measured one averaged +1.2, +1.9, +0.1 and +2.4, and 9 M(acac)3's entropies of sublimation were 12 to 20% too high, which r²SCAN+rVV10's high enthalpies offset.", "Hypothetical packings were off by 24% in 25 enthalpies and 15% in 6 temperatures, in rev-vdW-DF2. The worst temperature, ZrBr4's, was off by -44%.", "A second DFT program, our DFT code, repeated 44 early crystals' static energies on the same structures. It differed by a mean 1.5% in r²SCAN+rVV10, but was always lower in rev-vdW-DF2: by 4 to 7% for compounds with carbon, and by up to 18% for halides.", "In small crystals, 680 eV (six tested) or finer grids (five) moved the static energies by 0.6% at most. Another 3 Å on the least vacuum and the mesh's least repeat (eleven) moved them by up to 0.3%, or 2% in SbI3. A larger cell for the vibrations moved six crystals' entropies by up to 1.6%, and their lowest optical modes by up to 7%, but in 39 whose first cell had forces of over 0.04 eV/Å it moved the entropy by up to 6%, and in 17 of those a low mode by 10 to 58%. ", "For a random 30 early molecules of over 35 atoms, a longer search of the gas's shapes, from another seed, gained at most 0.6 kJ/mol (0.3% of the static energy). "], "spin": {"net_unpaired_electrons": "0", "about": "No other spin of the crystal's own molecule was calculated."}, "sublimation": [{"change": "Zr(C5Me5)(BH4)2Cl, crystal → Zr(C5Me5)(BH4)2Cl, gas", "static_energy_kJ_per_mol": {"rev-vdW-DF2": 111.3, "r²SCAN-D4": 92.4, "r²SCAN+rVV10": 109.0, "PBE0-D4": 92.1, "range": "19.2 kJ/mol, 19% of their mean size"}, "enthalpy_at_298_K_kJ_per_mol_guessed_as_2RT_less": {"rev-vdW-DF2": 106.3, "r²SCAN-D4": 87.5, "r²SCAN+rVV10": 104.0, "PBE0-D4": 87.2, "range": "19.1 kJ/mol, 20% of their mean size"}}], "parts_of_the_first_static_energy_kJ_per_mol": {"parting_the_rigid_molecules_in_rev-vdW-DF2": 113.4, "their_relaxing_in_the_gas_in_rev-vdW-DF2": -2.1, "the_D4_term_of_r²SCAN-D4": 56.1, "the_D4_term_of_PBE0-D4": 92.3}, "in_rev-vdW-DF2": {"mean_bonds_Å": {"measured": {"Zr–Cl": 2.407, "Zr–C": 2.486, "Zr–B": 2.357}, "relaxed_crystal": {"Zr–Cl": 2.423, "Zr–C": 2.502, "Zr–B": 2.346}, "gas": {"Zr–Cl": 2.405, "Zr–C": 2.515, "Zr–B": 2.34}}, "crystal": {"density_g_per_cm3": 1.417, "short_contacts_between_molecules_Å": {"B···H": 2.83, "Cl···H": 2.84, "C···B": 3.52}, "space_group": "P2_1/c", "hall_symbol": "-P 2ybc", "cell_Å_and_degrees": [7.171, 14.383, 14.709, 90.0, 115.7, 90.0], "fractional_sites": "Zr 0.0484 0.6573 0.7704; Cl 0.0931 0.5407 0.8970; C 0.2431 0.5847 0.5979; C 0.4876 0.5134 0.8266; C 0.1621 0.8013 0.6051; C 0.5473 0.6856 0.9715; C 0.3500 0.8640 0.8351; C 0.2939 0.6407 0.6916; C 0.4017 0.6087 0.7934; C 0.2555 0.7382 0.6945; C 0.4292 0.6864 0.8591; C 0.3405 0.7665 0.7980; B 0.7964 0.5880 0.6251; B 0.8908 0.7797 0.8173; H 0.3673 0.5916 0.5732; H 0.0976 0.6075 0.5351; H 0.2278 0.5102 0.6103; H 0.3879 0.4588 0.7767; H 0.5078 0.4990 0.9037; H 0.6418 0.5077 0.8273; H 0.2845 0.8324 0.5882; H 0.0570 0.7638 0.5369; H 0.0761 0.8595 0.6175; H 0.7140 0.6949 0.9930; H 0.5298 0.6193 0.0043; H 0.4990 0.7424 0.0068; H 0.4989 0.8960 0.8474; H 0.3391 0.8671 0.9073; H 0.2253 0.9073 0.7805; H 0.6836 0.5558 0.5448; H 0.8325 0.8497 0.8415; H 0.7207 0.5976 0.6857; H 0.9590 0.5416 0.6692; H 0.8611 0.6674 0.6151; H 0.9109 0.7908 0.7366; H 0.7798 0.7108 0.8050; H 0.0695 0.7580 0.8806"}, "gas": {"Zr(C5Me5)(BH4)2Cl": {"search": "The learned potential OrbMol-v2 relaxed 16 shaken starts, with any groups turned, and no other isomer tried. DFT relaxed the shape that it has in the crystal's start, and the potential's lowest. They ended within 0.3 kJ/mol. One ring was then turned halfway to its next atom and it was relaxed again, which gained under 0.3 kJ/mol, if anything.", "ligand_atoms_at_bonding_distance": "Zr has 2 B and 5 C and 1 Cl and 6 H", "dipole_D": 5.5, "structure_Å": "Zr 0.301 0.226 0.780; Cl 2.103 1.639 0.046; C 0.216 -3.087 -0.572; C 1.531 -0.799 -2.380; C -2.498 -1.954 0.630; C -0.426 1.710 -2.354; C -2.947 0.969 -0.529; C -0.295 -1.691 -0.744; C 0.280 -0.674 -1.566; C -1.521 -1.184 -0.207; C -0.601 0.456 -1.554; C -1.719 0.136 -0.725; B 1.392 -1.337 2.137; B -0.936 1.648 2.168; H -0.274 -3.761 -1.296; H 0.013 -3.480 0.435; H 1.300 -3.151 -0.741; H 2.249 -1.495 -1.923; H 2.035 0.170 -2.495; H 1.295 -1.181 -3.389; H -3.208 -2.501 -0.015; H -1.996 -2.696 1.267; H -3.089 -1.295 1.281; H -0.864 1.588 -3.360; H 0.636 1.964 -2.476; H -0.921 2.570 -1.880; H -3.727 0.668 -1.250; H -2.747 2.038 -0.686; H -3.367 0.855 0.481; H 1.857 -2.256 2.748; H -1.707 2.315 2.796; H 1.616 -0.216 2.600; H 1.770 -1.313 0.942; H 0.134 -1.439 2.044; H -1.342 0.454 2.064; H 0.211 1.585 2.619; H -0.832 2.024 0.977"}}}, "run_times": ["r²SCAN single point on a molecule, to choose its spin, in VASP (37 atoms): 63 s on 16 vCPUs (AMD EPYC).", "rev-vdW-DF2 relaxation of a crystal and its cell in VASP (148 atoms): 956 s on 16 vCPUs (AMD EPYC).", "single points on a crystal, up to r²SCAN+rVV10, in VASP (148 atoms): 818 s on 16 vCPUs (AMD EPYC).", "single points on a crystal, up to PBE0, in VASP (148 atoms): 4,549 s on 16 vCPUs (AMD EPYC).", "rev-vdW-DF2 single point on a molecule in its crystal's shape, in VASP (37 atoms): 98 s on 16 vCPUs (AMD EPYC).", "a search of a molecule's shapes, with the learned potential OrbMol-v2 (37 atoms): 89 s on 8 vCPUs (AMD EPYC).", "rev-vdW-DF2 relaxation of a molecule in VASP, 3 runs (37 atoms): 564 to 884 s each on 16 vCPUs (AMD EPYC).", "single points on a molecule, up to r²SCAN+rVV10, in VASP (37 atoms): 224 s on 16 vCPUs (Intel Xeon).", "single points on a molecule, up to PBE0, in VASP (37 atoms): 372 s on 16 vCPUs (Intel Xeon)."]}